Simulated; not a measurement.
{"formula": "Cs3Nb2AsSe11", "space_group": "Cc", "property": "relaxed structure and ground state", "method": {"name": "r²SCAN", "program": "ABINIT 10.8.3", "in_general": "The crystal is relaxed with density functional theory in ABINIT, a plane-wave PAW code, using r²SCAN, a meta-GGA functional, with spin. DFT starts from a learned potential's guess (PET-MAD or PET-OMat) where that lies near the starting structure, and from the starting structure too where the guess goes far. A few collinear magnetic orders are tried wherever a moment survives, and the relaxation keeps the starting symmetry unless such an order lowers it. All this is at 0 K, for perfectly ordered crystals, without zero-point energy, spin–orbit coupling, a Hubbard U or long-range dispersion forces. ABINIT's PAW files are the JTH set, which was made with PBE."}, "structure": {"cell": {"a": 15.453, "b": 14.16, "c": 10.365, "beta": 97.5}, "sites": [["Cs", "4a", 0, 0.0688, 0], ["Cs", "4a", 0.1089, 0.4195, 0.7607], ["Cs", "4a", 0.2526, 0.0748, 0.6669], ["Nb", "4a", 0.1966, 0.2324, 0.2735], ["Nb", "4a", 0.3801, 0.3007, 0.0889], ["As", "4a", 0.4634, 0.1688, 0.8309], ["Se", "4a", 0.0256, 0.1643, 0.6703], ["Se", "4a", 0.09, 0.3058, 0.0876], ["Se", "4a", 0.1123, 0.3364, 0.4287], ["Se", "4a", 0.1336, 0.0891, 0.3286], ["Se", "4a", 0.2056, 0.2126, 0.0229], ["Se", "4a", 0.295, 0.456, 0.0293], ["Se", "4a", 0.2993, 0.4027, 0.245], ["Se", "4a", 0.3187, 0.2608, 0.4689], ["Se", "4a", 0.3629, 0.1768, 0.2906], ["Se", "4a", 0.3931, 0.1177, 0.0168], ["Se", "4a", 0.3988, 0.321, 0.8403]], "relaxed_in": "r²SCAN", "starting_structure": "a measured one from the Crystallography Open Database", "before_relaxation": {"space_group": "Cc", "cell": {"a": 15.254, "b": 13.748, "c": 10.187, "beta": 98.37}, "sites": [["Cs", "4a", 0, 0.0683, 0], ["Cs", "4a", 0.1088, 0.4239, 0.7581], ["Cs", "4a", 0.2521, 0.0761, 0.6726], ["Nb", "4a", 0.1986, 0.2302, 0.2736], ["Nb", "4a", 0.3805, 0.2973, 0.0875], ["As", "4a", 0.4662, 0.1649, 0.8272], ["Se", "4a", 0.0277, 0.1669, 0.6697], ["Se", "4a", 0.0895, 0.3078, 0.084], ["Se", "4a", 0.1156, 0.336, 0.4323], ["Se", "4a", 0.1316, 0.0873, 0.3293], ["Se", "4a", 0.2045, 0.2109, 0.0186], ["Se", "4a", 0.2949, 0.4583, 0.0279], ["Se", "4a", 0.3017, 0.4036, 0.2461], ["Se", "4a", 0.3247, 0.2558, 0.4738], ["Se", "4a", 0.3655, 0.17, 0.2918], ["Se", "4a", 0.3957, 0.1104, 0.0126], ["Se", "4a", 0.3973, 0.3198, 0.8341]]}}, "values": {"volume_Å3_per_atom": 33.07, "density_g_per_cm3": 4.51, "formation_energy_eV_per_atom": -0.905, "band_gap_eV": 1.44, "least_direct_gap_eV": 1.54, "magnetic_order": "none"}, "measured": ["Measured at an unlisted temperature: a = 15.254 Å, b = 13.748 Å, c = 10.187 Å and β = 98.37° (Do and Kanatzidis, Journal of Alloys and Compounds 381, 41, 2004; COD 1536475). The relaxed volume is 6.4% larger. In the measured cell, the relaxed fractional coordinates put every atom within 0.12 Å of its measured place. One Cs atom's nearest As in the measured crystal lies at 4.08 Å, and in the relaxed one those two lie 4.30 Å apart. Either the calculation or the measurement may be at fault, since published coordinates are often much less sure than the cell."], "notes_on_the_results": {"notes": ["Relaxed Cs₃Nb₂AsSe₁₁: space group Cc, 34 atoms in the primitive cell, 33.07 Å³ per atom, 4.51 g/cm³", "Neighbours: Cs1 has 11 Se at 3.60 to 4.33 Å [1 more Se at 4.58 Å]. Cs2 has 11 Se at 3.64 to 4.35 Å and 1 As at 4.30 Å [1 more Se at 4.66 Å]. Cs3 has 10 Se at 3.52 to 4.41 Å and 1 As at 3.72 Å [2 more Se at 4.68 to 4.81 Å]. Nb1 has 7 Se at 2.35 to 2.92 Å [distorted NbSe₇ pentagonal bipyramid]. Nb2 has 7 Se at 2.35 to 2.97 Å [distorted NbSe₇ pentagonal bipyramid]. As has 3 Se (1 at 2.38, 1 at 2.39 and 1 at 2.44 Å) and 2 Cs at 3.72 and 4.30 Å. Se1 and Se4 have 1 Nb at 2.35 Å and 4 Cs at 3.52 to 3.91 Å. Se2 and Se6 have 1 Se at 2.35 to 2.39 Å, 1 Nb at 2.58 to 2.59 Å (Se–Se–Nb 63 to 64°) and 3 Cs (2 at 3.60 to 3.80 and 1 at 4.28 to 4.35 Å). Se3 has 1 As at 2.39 Å, 1 Nb at 2.65 Å (As–Se–Nb 104°) and 2 Cs at 3.64 and 3.87 Å. Se5 has 1 Se at 2.39 Å, 2 Nb at 2.63 and 2.97 Å and 4 Cs at 3.76 to 4.36 Å. Se7 has 1 Se at 2.35 Å, 2 Nb at 2.60 and 2.92 Å and 2 Cs at 3.82 and 3.89 Å. Se8 has 1 Se at 2.37 Å, 1 Nb at 2.61 Å (Se–Se–Nb 65°) and 2 Cs at 3.57 and 3.68 Å. Se9 has 1 Se at 2.37 Å, 2 Nb at 2.67 and 2.77 Å and 2 Cs at 4.08 and 4.09 Å. Se10 and Se11 have 1 As at 2.38 to 2.44 Å, 1 Nb at 2.65 to 2.71 Å (As–Se–Nb 89 to 92°) and 3 Cs at 3.93 to 4.41 Å. The shortest Nb–Nb distance is 3.75 Å.", "Formation energy: −0.905 eV per atom, from bcc Cs (space group Im-3m), bcc Nb (space group Im-3m), black As (space group Cmce, not its usual form) and trigonal Se (space group P3_121).", "Magnetism: no moments survive from a start with parallel spins.", "Band gap (r²SCAN): 1.44 eV, indirect, from Γ to a point near k = (0.85, 0, −0.53). The least direct gap is 1.54 eV, at a point near k = (0.83, 0, −0.5). Here k is in the reciprocal axes of the conventional cell."]}, "run_times": {"this_calculation": ["The learned potential PET-MAD, first guess at the structure, which DFT may not use (34 atoms): 17 s on 4 vCPUs (AMD EPYC).", "ABINIT, r²SCAN single point, 2 runs (34 atoms): 22 min (9 k-points, spin-polarised, light settings) and 22 min (24 k-points) on 16 vCPUs (AMD EPYC).", "The learned potential PET-OMat, finite-difference Hessian to precondition DFT's relaxation (34 atoms): 18 s on 4 vCPUs (AMD EPYC).", "ABINIT, r²SCAN relaxation (34 atoms, 9 k-points, 5 steps): 70 min on 16 vCPUs (AMD EPYC).", "ABINIT, r²SCAN single point with band energies (34 atoms, 12 k-points, bands at 110 k-points): 64 min on 16 vCPUs (AMD EPYC).", "Together these used 47 vCPU-hours."]}}